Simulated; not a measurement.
{"formula": "Ba4Sn3O10", "space_group": "I4/mmm", "property": "surface energy and band edges", "of": {"face": "(1 0 0)", "termination": "Ba4Sn3O10, with Ba4Sn3O10 at 2.07 Å beneath it as cut"}, "method": {"name": "r²SCAN on a slab, with HSE06 for the band edges that are marked so", "program": "dft", "known_error": "In our tests on ten faces, ionisation energies were on average 0.4 eV off in HSE06 and 0.8 in r²SCAN, and up to 1.1 and 1.7 too low (MgO), and seven faces' affinities 0.3 and 0.4 eV off on average, and up to 0.9 and 1.2; the surface energy is untested."}, "notes": ["The band edges are the crystal's own, and leave out the face's states in the gap.", "The cut breaks 22.7 Ba–O (2.84 to 2.93 Å) and 4.9 Sn–O (2.07 Å) bonds per nm², for the two new faces together.", "The slab is bare and stoichiometric. A learned potential (PET-OMat) chose its cut and starting positions, from which r²SCAN relaxed it, with its middle held. A reconstruction may have been missed.", "The values leave out spin–orbit coupling.", "The remaining notes are on the crystal's structure and ground state.", "The gap of an oxide of Zn, Cd, In or tetravalent Sn in r²SCAN is often half the real one."], "values": {"surface_energy_J_per_m2": 1.11, "ionisation_energy_eV": 4.88, "electron_affinity_eV": 2.68, "ionisation_energy_hse06_eV": 5.56, "electron_affinity_hse06_eV": 2.43, "gap_at_face_eV": 1.2, "filled_surface_states_above_valence_top_eV": 0.54, "empty_surface_states_below_conduction_bottom_eV": 0.46, "tensile_surface_stress_averaged_over_directions_N_per_m": 1.8, "outer_atoms_move_out_from_slab_middle_A": {"Ba": -0.13, "Sn": -0.06, "O": {"least": -0.14, "greatest": 0.03}}}, "structure": {"cell": {"a": 4.143, "c": 29.83}, "sites": [["Ba", "4e", 0, 0, 0.2969], ["Ba", "4e", 0, 0, 0.4313], ["Sn", "2a", 0, 0, 0], ["Sn", "4e", 0, 0, 0.1387], ["O", "4c", 0, 0.5, 0], ["O", "4e", 0, 0, 0.0692], ["O", "4e", 0, 0, 0.2078], ["O", "8g", 0, 0.5, 0.1379]], "relaxed_in": "r²SCAN", "starting_structure": "a calculated one from the Alexandria database", "slab": {"atoms": 136, "thickness_A": 16.6, "surface_cell": {"a": 4.14, "b": 29.83, "gamma": 90.0}}}, "ground_state": {"method": "r²SCAN", "program": "dft", "energy_above_hull_meV_per_atom": 0, "magnetic_order": "none"}, "run_times": {"this_property": ["The learned potential PET-OMat, first guess at the structure, which DFT may not use (17 atoms): 11 s on 4 vCPUs (Intel Xeon).", "The learned potential PET-OMat, screening and relaxations of candidate slabs, 4 runs: from 40 s to 4.1 min (both of those: at most 128 atoms, 1 face) on 16 vCPUs, summing to 11 min.", "r²SCAN relaxation in a fixed cell (17 atoms, 16 k-points, cell with vacuum, 4 steps): 16 s on 4 vCPUs (AMD EPYC).", "r²SCAN relaxation in a fixed cell, 6 runs (cell with vacuum): from 13 s (34 atoms, 16 k-points, 2 steps) to 6.5 min (170 atoms, 10 k-points, 6 steps) on 16 vCPUs (AMD EPYC), summing to 14 min.", "r²SCAN single point, 5 runs: from 8 s (17 atoms, 9 k-points, cell with vacuum) to 23 s (17 atoms, 60 k-points) on 4 vCPUs (AMD EPYC), summing to 81 s.", "r²SCAN single point, 7 runs: from 28 s (85 atoms, 3 k-points, cell with vacuum) to 6.0 min (170 atoms, 21 k-points, cell with vacuum) on 16 vCPUs (AMD EPYC), summing to 14 min.", "r²SCAN single point with band energies, 3 runs (cell with vacuum): from 23 s (34 atoms, 25 k-points, bands at 23 k-points) to 8.9 min (170 atoms, 21 k-points, bands at 11 k-points) on 16 vCPUs (AMD EPYC), summing to 12 min.", "r²SCAN single point with band energies, 2 runs (17 atoms, bands at 1 k-point): 6 s (25 k-points) and 10 s (49 k-points) on 4 vCPUs (AMD EPYC).", "HSE06 single point with band energies (17 atoms, 49 k-points, bands at 2 k-points): 38 s on 16 vCPUs (AMD EPYC).", "HSE06 single point, 2 runs (cell with vacuum): 35 s (17 atoms, 9 k-points) and 51 min (85 atoms, 3 k-points) on 16 vCPUs (AMD EPYC).", "HSE06 single point (102 atoms, 6 k-points, cell with vacuum): 2.1 h on 32 vCPUs (AMD EPYC).", "Together these used 95 vCPU-hours.", "These runs were for 3 cuts of its faces together."]}}